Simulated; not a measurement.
{"material": "Mg₂La on 3C-SiC(001)", "family": "contacts to silicon carbide", "design": {"semiconductor": "3C-SiC", "face": "(001)", "contact": "Mg2La"}, "name": "Mg₂La on 3C-SiC(001)", "semiconductor": "3C-SiC", "semiconductor_face": "(001)", "contact": "Mg2La", "contact_structure": "relaxed from COD 2206344", "contact_space_group": "Fd-3m", "spin": "none, so any magnetic order is left out", "terminating_element": null, "segregated_element": null, "method": "Periodic cells of alternating semiconductor and contact, each with two interfaces and its own orientation of the contact, which takes the strain. The learned potential PET-MAD chose each cell's endings and arrangement. Our DFT code then relaxed all but the semiconductor's middle in r²SCAN (PAW, 480 eV). A barrier joins r²SCAN's Fermi level to the bulk's HSE06 band edges through the electrostatic potential in that middle, with spin–orbit coupling in the valence edge. It and the interface energy are means of the cell's two interfaces. The interface energy is against the bulk semiconductor and the strained contact, whose strain energy is the learned potential's, at the chemical potentials given, which are in the middle of any range that is left free, and against the pure element for any added atoms. That with no reservoir has each cell at the potentials that favour it least, of those that the two crystals allow. A relaxation has settled once its forces are under 0.12 eV/Å and the next step promises under 0.03 eV, or once they are under 0.35 eV/Å and two steps have gained under 0.03 eV.", "check_against_measurements": {"summary": "This method failed its comparison with measurements on such contacts. Against 8 published barriers of cleanly laid or reacted contacts on bare 6H-SiC, it was 0.39 eV off (root mean square), and 0.18 eV too high on average. Seven more, on oxygen-covered 3C-SiC, were 0.71 eV too low. Over all 15, the difference between two contacts was 0.51 eV off, which is worse than the 0.41 eV of predicting none, and had the right sign in only 12 of 23 pairs that differ by 0.2 eV or more. Most compounds, and interface energies, are unchecked. The calculated gaps are 0.11 to 0.14 eV under the measured ones in Hara's thesis (Kyoto University). So these values are this method's, and aren't known to be a real contact's.", "properties": {}}, "notes": ["with one cell, the barrier is that of the arrangement found, and another search could give a different one", "every interface is clean and at 0 K; the search lets the outer 3 to 4 Å of each crystal mix, which for a reactive metal can take up most or all of the contact, as that may be only 11 Å thick", "the search is short and can miss the lowest arrangement, and the barriers have no image lowering or band bending", "the k-mesh is shifted to leave out the zone's centre, so states at a band's very edge aren't sampled; a negative barrier means that the Fermi level lies in the band, and its size is rough", "VASP supplied the band edges' small steps from the k-mesh to the true extrema, and the spin–orbit shift"], "electron_barrier_eV": 0.36, "hole_barrier_eV": 1.86, "hse06_band_gap_eV": 2.22, "interface_energy_J_per_m2": 1.28, "interface_energy_with_no_reservoir_J_per_m2": 1.63, "values_are": "means over the cells", "cells_without_a_result": 0, "barrier_standard_error_eV": 0.27, "barrier_standard_error_is": "from the 0.27 eV by which such a contact's cells usually scatter", "chemical_potentials_against_the_elements_eV": {"Si": -0.36, "C": -0.36, "Mg": -0.12, "La": -0.23}, "cells": [{"contact_face": "(100)", "contact_strains_percent": [-1.0, -1.0], "area_angstrom2": 37.9, "formula": "C36La7Mg12Si40", "electron_barrier_eV": 0.36, "hole_barrier_eV": 1.86, "interface_energy_J_per_m2": 1.28, "k_mesh": [4, 4, 1], "largest_force_eV_per_angstrom": 0.065, "relaxation_settled": true, "thickest_mixed_layer_angstrom": 0.0, "contact_atoms": 19, "contact_atoms_over_3.6_angstrom_from_the_semiconductors": 13, "structure_from_the_learned_potential": {"lattice_angstrom": [[6.157, 0.0, 0.0], [0.0, 6.157, 0.0], [-1.539, -1.579, 35.188]], "species": ["La", "Mg", "Mg", "La", "Si", "Si", "Si", "Si", "C", "C", "C", "C", "Si", "Si", "Si", "Si", "C", "C", "C", "C", "Si", "Si", "Si", "Si", "C", "C", "C", "C", "Si", "Si", "Si", "Si", "C", "C", "C", "C", "Si", "Si", "Si", "Si", "C", "C", "C", "C", "Si", "Si", "Si", "Si", "C", "C", "C", "C", "Si", "Si", "Si", "Si", "C", "C", "C", "C", "Si", "Si", "Si", "Si", "C", "C", "C", "C", "Si", "Si", "Si", "Si", "C", "C", "C", "C", "Si", "Si", "Si", "Si", "La", "Mg", "Mg", "La", "Mg", "Mg", "La", "Mg", "Mg", "La", "Mg", "Mg", "La", "Mg", "Mg"], "cartesian_positions_angstrom": [[3.079, 3.104, -12.958], [6.158, 4.608, -12.77], [6.158, 1.591, -12.767], [3.079, 6.162, -11.93], [1.228, 4.54, -10.325], [1.23, 1.626, -10.324], [4.926, 1.626, -10.324], [4.927, 4.541, -10.325], [4.614, 6.162, -9.324], [1.539, 6.162, -9.324], [1.514, 3.084, -9.192], [4.643, 3.084, -9.19], [3.077, 6.161, -8.223], [6.157, 6.162, -8.187], [3.078, 3.083, -8.177], [6.158, 3.084, -8.091], [3.078, 1.529, -7.105], [3.078, 4.636, -7.105], [-0.001, 1.522, -7.066], [6.156, 4.644, -7.065], [4.61, 1.531, -5.989], [1.546, 1.531, -5.99], [4.61, 4.63, -5.989], [1.546, 4.63, -5.989], [1.544, 0.002, -4.896], [1.542, 3.08, -4.91], [4.613, 0.002, -4.896], [4.614, 3.08, -4.91], [3.079, 3.079, -3.81], [3.079, 0.0, -3.81], [6.157, 3.079, -3.81], [6.157, 0.0, -3.81], [3.079, 4.618, -2.721], [3.079, 1.539, -2.721], [6.157, 4.618, -2.721], [6.157, 1.539, -2.721], [4.618, 1.539, -1.633], [4.618, 4.618, -1.633], [1.539, 1.539, -1.633], [1.539, 4.618, -1.633], [4.618, 3.079, -0.544], [4.618, 0.0, -0.544], [1.539, 3.079, -0.544], [1.539, 0.0, -0.544], [0.0, 0.0, 0.544], [0.0, 3.079, 0.544], [3.079, 0.0, 0.544], [3.079, 3.079, 0.544], [0.0, 1.539, 1.633], [0.0, 4.618, 1.633], [3.079, 1.539, 1.633], [3.079, 4.618, 1.633], [1.539, 4.618, 2.721], [1.539, 1.539, 2.721], [4.618, 4.618, 2.721], [4.618, 1.539, 2.721], [1.539, 0.0, 3.81], [1.539, 3.079, 3.81], [4.618, 0.0, 3.81], [4.618, 3.079, 3.81], [3.088, 3.07, 4.897], [3.088, 0.004, 4.898], [6.149, 3.07, 4.898], [6.149, 0.004, 4.898], [6.137, 4.615, 5.975], [3.099, 4.615, 5.974], [3.092, 1.537, 6.011], [6.145, 1.537, 6.011], [1.54, 4.614, 7.002], [1.541, 1.535, 7.085], [4.618, 4.614, 7.095], [4.619, 1.535, 7.127], [1.54, 6.131, 8.1], [1.54, 3.097, 8.101], [4.618, 0.0, 8.23], [4.618, 3.07, 8.23], [2.999, 5.84, 9.23], [0.08, 5.84, 9.228], [0.08, 3.391, 9.229], [3.0, 3.389, 9.23], [4.623, 1.533, 10.83], [3.044, 4.608, 11.678], [0.031, 4.608, 11.68], [1.52, 1.534, 11.872], [4.614, 3.084, 13.862], [4.609, 6.129, 13.864], [1.526, 4.604, 14.836], [6.157, 1.525, 15.964], [3.061, 1.525, 15.963], [4.611, 4.605, 17.051], [1.533, 6.154, 18.134], [1.533, 3.056, 18.133], [4.609, 1.53, 19.27], [3.094, 4.607, 20.23], [6.134, 4.606, 20.228]]}, "structure_relaxed_in_r2scan": {"lattice_angstrom": [[6.157, 0.0, 0.0], [0.0, 6.157, 0.0], [-1.543, -1.557, 35.306]], "species": ["La", "Mg", "Mg", "La", "Si", "Si", "Si", "Si", "C", "C", "C", "C", "Si", "Si", "Si", "Si", "C", "C", "C", "C", "Si", "Si", "Si", "Si", "C", "C", "C", "C", "Si", "Si", "Si", "Si", "C", "C", "C", "C", "Si", "Si", "Si", "Si", "C", "C", "C", "C", "Si", "Si", "Si", "Si", "C", "C", "C", "C", "Si", "Si", "Si", "Si", "C", "C", "C", "C", "Si", "Si", "Si", "Si", "C", "C", "C", "C", "Si", "Si", "Si", "Si", "C", "C", "C", "C", "Si", "Si", "Si", "Si", "La", "Mg", "Mg", "La", "Mg", "Mg", "La", "Mg", "Mg", "La", "Mg", "Mg", "La", "Mg", "Mg"], "cartesian_positions_angstrom": [[3.08, 3.084, -13.133], [6.158, 4.611, -12.751], [6.158, 1.553, -12.751], [3.079, 6.157, -12.016], [1.276, 4.529, -10.359], [1.276, 1.628, -10.359], [4.881, 1.628, -10.358], [4.881, 4.529, -10.359], [4.617, 6.157, -9.34], [1.54, 6.157, -9.34], [1.509, 3.079, -9.199], [4.648, 3.079, -9.199], [3.079, 6.156, -8.23], [6.157, 6.157, -8.204], [3.079, 3.079, -8.182], [6.157, 3.079, -8.095], [3.079, 1.527, -7.105], [3.079, 4.63, -7.103], [0.0, 1.516, -7.069], [6.157, 4.641, -7.068], [4.61, 1.528, -5.994], [1.547, 1.528, -5.994], [4.61, 4.629, -5.992], [1.547, 4.629, -5.992], [1.544, 0.001, -4.895], [1.542, 3.078, -4.909], [4.613, 0.001, -4.895], [4.616, 3.078, -4.909], [3.079, 3.079, -3.81], [3.079, 0.0, -3.81], [6.157, 3.079, -3.81], [6.157, 0.0, -3.81], [3.079, 4.618, -2.721], [3.079, 1.539, -2.721], [6.157, 4.618, -2.721], [6.157, 1.539, -2.721], [4.618, 1.539, -1.633], [4.618, 4.618, -1.633], [1.539, 1.539, -1.633], [1.539, 4.618, -1.633], [4.618, 3.079, -0.544], [4.618, 0.0, -0.544], [1.539, 3.079, -0.544], [1.539, 0.0, -0.544], [0.0, 0.0, 0.544], [0.0, 3.079, 0.544], [3.079, 0.0, 0.544], [3.079, 3.079, 0.544], [0.0, 1.539, 1.633], [0.0, 4.618, 1.633], [3.079, 1.539, 1.633], [3.079, 4.618, 1.633], [1.539, 4.618, 2.721], [1.539, 1.539, 2.721], [4.618, 4.618, 2.721], [4.618, 1.539, 2.721], [1.539, 0.0, 3.81], [1.539, 3.079, 3.81], [4.618, 0.0, 3.81], [4.618, 3.079, 3.81], [3.088, 3.072, 4.901], [3.088, 0.007, 4.901], [6.148, 3.072, 4.901], [6.148, 0.006, 4.901], [6.135, 4.618, 5.976], [3.1, 4.618, 5.976], [3.089, 1.539, 6.01], [6.147, 1.539, 6.01], [1.539, 4.617, 7.003], [1.539, 1.539, 7.09], [4.618, 4.618, 7.11], [4.618, 1.539, 7.134], [1.539, 6.126, 8.106], [1.539, 3.108, 8.106], [4.618, 0.001, 8.245], [4.618, 3.076, 8.244], [2.99, 5.893, 9.264], [0.089, 5.893, 9.264], [0.088, 3.34, 9.264], [2.99, 3.34, 9.263], [4.618, 1.537, 10.917], [3.064, 4.614, 11.651], [0.009, 4.614, 11.651], [1.534, 1.535, 12.033], [4.615, 3.106, 13.878], [4.615, 6.114, 13.876], [1.537, 4.606, 14.814], [6.168, 1.528, 15.973], [3.061, 1.528, 15.972], [4.614, 4.608, 17.096], [1.536, 6.159, 18.213], [1.536, 3.053, 18.213], [4.614, 1.527, 19.379], [3.109, 4.606, 20.318], [6.121, 4.606, 20.317]]}}], "notes_on_the_results": {"notes": ["the search could add or remove atoms at the chemical potentials given, as if from a reservoir, and the interface energy includes what that gained; had the two crystals been their only source, with pure elements left over, the same cells would give 1.63 J/m², or less if those elements reacted in turn"]}, "run_times": ["structure search with the learned potential PET-MAD (95 atoms): 475 s on 16 vCPUs (AMD EPYC).", "r²SCAN relaxation in our DFT code (95 atoms): 55 s on 16 vCPUs (AMD EPYC).", "r²SCAN single point in our DFT code (95 atoms): 86 s on 16 vCPUs (AMD EPYC)."]}